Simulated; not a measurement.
{"formula": "Al2SbAs", "space_group": "P-4m2", "property": "a dopant's or impurity's charge states, levels and formation energy", "of": {"defect": "Si on Al's site"}, "series": ["Guests on Al's site in Al2SbAs (P-4m2)", "Si on Al's site in different crystals"], "results": {"r²SCAN+rVV10": {"method": {"name": "r²SCAN+rVV10 supercell at one k-point, searched from several starting structures in PBEsol, corrected for its size, and set against HSE06's band edges, with the energies of the states that are stable or nearly so from a larger supercell of 96 atoms at four k-points", "program": "VASP 6.6.1 for the supercells and the alignment of the band edges, and our DFT code for the host's permittivities, gap in HSE06 and competing phases, with our own scripts for the search, the relaxations and the size correction", "known_error": "As it's run here, 16 levels of single donors were 0.12 eV from measured ones on average, or 39% of their mean depth. It gave no value for 4 more, which may be the harder ones. The tests of the method as it's run here weren't blind: the calculation, and our rules for which values count, were refined after results on those cases had been seen, though nothing was fitted to them. With earlier builds and no larger supercell, a blind test missed our pass mark on 20 donors, whose depths were 0.15 eV from measured ones on average (75% of the mean depth). Formation energies were checked only for 8 interstitial 3d metals in Si, and were 0.43 eV (16%) from measured ones on average, and mostly too low.", "formation_energies": "They are VASP's, all lowered by 0.01 eV, which is our DFT code's difference from it on single points at a charge of +1, each with its own elements. That is because VASP's PAW files here are lighter."}, "values": {"host_band_gap_in_HSE06_eV": 1.33, "stable_charges": [1, 0], "transition_levels": [{"charges": "+1/0", "rests_on": "a hydrogen-like model with r²SCAN's band mass", "above_valence_band_eV": 1.31, "below_conduction_band_eV": 0.02, "kind": "shallow donor"}], "formation_energy_with_fermi_level_at_valence_band_top_eV": {"+1": 0.02, "0": 1.33}, "formation_energy_with_fermi_level_in_mid_gap_eV": 0.69, "growth_for_these_energies": {"favours_the_defect": "most", "chemical_potentials_from_elements_at_0_K_eV": {"Si": 0.0, "Al": -0.48}, "in_equilibrium_with": ["the phases into which the crystal would decompose, in its place", "elemental Sb", "elemental Si", "solid AlSb from the Materials Project"]}}, "bader_charges": {"method": "Bader's partition of r²SCAN+rVV10's density in our DFT code, on VASP's structures and spins, in units of e. They are usually much smaller than formal charges.", "by_the_cell's_charge": {"+1": {"guest": 0.64, "atom_that_it_replaces": 1.99, "nearest_neighbours": [{"element": "Sb", "count": 2, "mean_charge": -1.34, "in_the_perfect_crystal": -1.91}, {"element": "As", "count": 2, "mean_charge": -1.65, "in_the_perfect_crystal": -2.06}]}}}, "second_code": {"method": "Our DFT code repeated the stable states in r²SCAN+rVV10 as single points on VASP's structures and spins, with its own PAW files and its own energies of the elements. It then searched each for a lower electronic state, with the spin free and the atoms held. The structures, the band edges, any change in a larger supercell and any hydrogen-like estimate are taken from the first calculation, so those aren't checked.", "formation_energy_from_the_elements_in_mid_gap": {"VASP_eV": 1.17, "dft_eV": 1.17, "difference_as_percent": -0.5}, "search_by_charge": {"+1": "It found no state more than 0.05 eV lower."}}}, "HSE06": {"method": {"name": "HSE06 supercell at one k-point, with the atoms relaxed from where r²SCAN+rVV10 left them after a search in PBEsol, and corrected for its size, with r²SCAN+rVV10's changes of energy in a larger supercell of 96 atoms at four k-points", "program": "Our DFT code, after the semilocal runs in VASP 6.6.1, with our own scripts for the search, the relaxations and the size correction", "known_error": "As it's run here, 19 levels of single donors were 0.10 eV from measured ones on average, or 32% of their mean depth. It gave no value for 1 more, which may be the harder ones. The tests of the method as it's run here weren't blind: the calculation, and our rules for which values count, were refined after results on those cases had been seen, though nothing was fitted to them. With an earlier build of VASP, no larger supercell and the atoms held, a blind test missed our pass mark on 20 donors, whose depths were 0.13 eV from measured ones on average (59% of the mean depth)."}, "values": {"host_band_gap_eV": 1.34, "stable_charges": [1, 0], "transition_levels": [{"charges": "+1/0", "rests_on": "a hydrogen-like model with r²SCAN's band mass", "above_valence_band_eV": 1.32, "below_conduction_band_eV": 0.02, "kind": "shallow donor"}]}}, "DD-RSH-CAM": {"method": {"name": "DD-RSH-CAM supercell at one k-point, with the atoms relaxed from where r²SCAN+rVV10 left them after a search in PBEsol, and corrected for its size, with r²SCAN+rVV10's changes of energy in a larger supercell of 96 atoms at four k-points", "program": "Our DFT code, after the semilocal runs in VASP 6.6.1, with our own scripts for the search, the relaxations and the size correction", "known_error": "As it's run here, 20 levels of single donors were 0.15 eV from measured ones on average, or 50% of their mean depth, and mostly too deep. The tests of the method as it's run here weren't blind: the calculation, and our rules for which values count, were refined after results on those cases had been seen, though nothing was fitted to them. With an earlier build of VASP, no larger supercell and the atoms held, a blind test missed our pass mark on 17 donors, whose depths were 0.19 eV from measured ones on average (79% of the mean depth)."}, "values": {"host_band_gap_eV": 1.42, "stable_charges": [1, 0], "transition_levels": [{"charges": "+1/0", "rests_on": "a hydrogen-like model with r²SCAN's band mass", "above_valence_band_eV": 1.4, "below_conduction_band_eV": 0.02, "kind": "shallow donor"}]}}}, "agreement": "The functionals r²SCAN+rVV10, HSE06 and DD-RSH-CAM agree that this defect can turn positive (a donor level), and that it is stable at a charge of +1 and 0. A level counts here however deep it is, and needn't dope the crystal. The one level that can be compared is (+1/0): r²SCAN+rVV10, HSE06 and DD-RSH-CAM make it shallow by the same hydrogen-like model, and differ by 1% of the gap. These results aren't independent: the hybrids start from r²SCAN+rVV10's structures and spins, or from each other's, and try no other charge, and r²SCAN+rVV10 takes HSE06's band edges.", "formation_energy_from_the_elements_in_mid_gap": {"about": "The guest comes from its element at 0 K, and any atom that it replaces returns to its own, so no compound limits their chemical potentials. The Fermi level is in the middle of HSE06's gap, and each method has its own lowest charge there. The elements have r²SCAN's structures and magnetic orders in each method, but for weak moments and moves worth under 0.05 eV, and any change that r²SCAN found in a larger supercell is added in each. Unless it's noted otherwise, the r²SCAN and rev-vdW-DF2 values are VASP's, shifted by our DFT code's difference from it on single points in r²SCAN. The HSE06 value comes from the same code and supercells as its levels, with no dispersion forces. The rev-vdW-DF2 value comes from single points in VASP on r²SCAN's structures and spins, at each charge within 0.5 eV of the lowest in r²SCAN. HSE06's and rev-vdW-DF2's formation energies haven't been checked against measurements.", "r²SCAN+rVV10": {"program": "VASP, shifted towards our DFT code", "charge": 1, "energy_eV": 1.17}, "HSE06": {"program": "our DFT code", "charge": 1, "energy_eV": 1.23, "by_charge_with_fermi_level_at_valence_band_top_eV": {"+1": 0.56}}, "rev-vdW-DF2": {"program": "VASP, shifted towards our DFT code", "charge": 1, "energy_eV": 1.07}, "agreement": {"on_the_sign": "they agree", "spread_eV": 0.16, "spread_as_percent_of_the_mean_size": 14}}, "explaining_quantities": {"about": "These are for the first supercell, and the charges that came out stable, except those whose energy is only an estimate. Each functional relaxes from the last one's structure, and stops once it's predicted to gain under 8 meV more (16 in r²SCAN, after its first step), so distances may be a few hundredths of an Å off its own minimum, or still the last one's. One k-point can split bonds that should be equal, by as much as 6% for a soft centre in a narrow gap, and so a splitting of that size doesn't show a real distortion. A guest's move off its site may be false too. Orbitals are Kohn–Sham ones at the supercell's one k-point, which misses the band edges, and count from that functional's own valence-band top with no correction for the cell's charge, so they aren't transition levels. The nearest atoms needn't all be bonded.", "host_band_edges_on_r²SCAN+rVV10's_structure_with_the_mean_potentials_aligned": {"r²SCAN+rVV10": {"valence_band_top_eV": 0.0, "conduction_band_bottom_eV": 1.02}, "HSE06": {"valence_band_top_eV": -0.25, "conduction_band_bottom_eV": 1.08}}, "host_static_permittivity_in_r²SCAN_principal_values": [11.1, 11.1, 11.2], "r²SCAN+rVV10": {"moments_and_shares": "within VASP's atomic spheres", "nearest_atoms_of_the_replaced_atom_Å": {"As": [2.49, 2.5], "Sb": [2.63, 2.63]}, "by_charge": {"+1": {"no_atom_moved_in_this_functional": true, "nearest_atoms_Å": {"As": [2.43, 2.44], "Sb": [2.57, 2.58]}, "guest_off_its_site_Å": 0.03, "largest_move_of_a_host_atom_Å": 0.08, "the_cell's_moment_μB": 0, "highest_filled_orbital": {"eV": -0.36, "percent_on_the_guest": 0}, "lowest_empty_orbital": {"eV": 1.33, "percent_on_the_guest": 12}}}}, "HSE06": {"moments_and_shares": "Hirshfeld's and Voronoi's, in our DFT code", "nearest_atoms_of_the_replaced_atom_Å": {"As": [2.5, 2.5], "Sb": [2.62, 2.62]}, "by_charge": {"+1": {"nearest_atoms_Å": {"As": [2.43, 2.43], "Sb": [2.57, 2.57]}, "guest_off_its_site_Å": 0.02, "largest_move_of_a_host_atom_Å": 0.08, "the_cell's_moment_μB": 0, "highest_filled_orbital": {"eV": -0.41, "percent_on_the_guest": 0}, "lowest_empty_orbital": {"eV": 1.7, "percent_on_the_guest": 6}}}}, "DD-RSH-CAM": {"moments_and_shares": "Hirshfeld's and Voronoi's, in our DFT code", "nearest_atoms_of_the_replaced_atom_Å": {"As": [2.5, 2.5], "Sb": [2.62, 2.62]}, "by_charge": {"+1": {"no_atom_moved_in_this_functional": true, "nearest_atoms_Å": {"As": [2.44, 2.44], "Sb": [2.57, 2.57]}, "guest_off_its_site_Å": 0.03, "largest_move_of_a_host_atom_Å": 0.08, "the_cell's_moment_μB": 0, "highest_filled_orbital": {"eV": -0.42, "percent_on_the_guest": 0}, "lowest_empty_orbital": {"eV": 1.77, "percent_on_the_guest": 6}}}}}, "structure": {"host": {"relaxed_in": "r²SCAN+rVV10", "relaxed_by": "our DFT code", "cell": {"a": 4.179, "c": 5.918}, "sites": [["Al", "2g", 0, 0.5, 0.2691], ["Sb", "1a", 0, 0, 0], ["As", "1c", 0.5, 0.5, 0.5]], "starting_structure": "an ordered model of a disordered alloy, made by putting other elements into a structure from the Materials Project or the Crystallography Open Database and relaxing it with the learned potential PET-OMat"}, "defect_in_r²SCAN+rVV10": {"supercell_vectors_Å": [[-4.179, -8.358, -5.918], [4.179, -8.358, 5.918], [-8.358, 4.179, 5.918]], "the_16_nearest_atoms_from_the_guest_by_charge_Å": {"+1": [["As", -2.02, 0.0, 1.36], ["As", 2.02, 0.0, 1.36], ["Sb", 0.0, 2.07, -1.53], ["Sb", 0.0, -2.07, -1.53], ["Al", -2.05, 2.11, 2.74], ["Al", 2.05, -2.12, 2.74], ["Al", 2.06, 2.11, 2.75], ["Al", -2.06, -2.12, 2.74], ["Al", 4.16, -0.01, -0.01], ["Al", -4.17, 0.01, 0.01], ["Al", -0.01, -4.2, 0.06], ["Al", 0.0, 4.2, 0.06], ["Al", -2.11, -2.05, -3.16], ["Al", -2.11, 2.06, -3.16], ["Al", 2.1, 2.07, -3.17], ["Al", 2.1, -2.07, -3.17]]}}}, "notes": {"on all the methods": ["Charges from +1 to −1 were calculated, in a supercell of 48 atoms whose images lie 11.1 Å apart. There, at one mean-value k-point, away from Γ, VASP relaxed 40 defect structures with PBEsol, and then, with r²SCAN+rVV10, the best at each charge that the defect held. A relaxation stops, often at its first step in the second functional, once it is predicted to gain under 4 meV more in the first or 8 meV in the second (16 after its first step), and that gain is counted. One that runs out of steps may have up to 50 meV left. The size correction (after Kumagai and Oba) uses a static permittivity of 11.1 to 11.2 by axis. Of the structures in PBEsol, 28 began from random distortions, at charges of +1, 0 and −1. Where PBEsol left other forms near the best there, the lowest few were relaxed in r²SCAN+rVV10 too. That stage found no clearly lower state that is counted.", "Only the nearest neighbours are listed, so longer bonds may be left out.", "Every value leaves out spin–orbit coupling, which in r²SCAN+rVV10 narrows the host's gap by 0.17 eV (17%).", "The host was relaxed with its symmetry kept. On a coarser k-mesh that both codes took, VASP's gap with the supercell's PAW files differs from our DFT code's in HSE06 by +0.025 eV (+1.9%), and in DD-RSH-CAM by +0.101 eV (+7.2%). The conduction-band bottom is set by our DFT code's gap, so depths below it from VASP's cells would change by as much against VASP's own.", "DD-RSH-CAM's share of exact exchange comes from the electronic permittivity in r²SCAN, and wasn't made self-consistent. Fitted to the screening in the random-phase approximation on r²SCAN's bands, its inverse range is 1.17 Å⁻¹.", "The search can still miss a lower structure. In 91 settled defects of a random sample, twelve further random starting structures at each charge that they held lowered the least energy at some Fermi level by over 0.1 eV in 11, in r²SCAN's first supercell. The median of those falls was 0.4 eV (17% of the gap), and the largest 1.9 eV. Counting unstable charges too, 27 of 424 states fell by over 0.1 eV. This record's values include no such further random structures.", "To scale any error here, 0.1 eV is 7.5% of this crystal's gap in HSE06. The tests and other runs of ours that the methods' notes cite mostly used earlier builds of the programs."], "on r²SCAN+rVV10": ["Aligned by the mean electrostatic potential, HSE06's valence-band top lies 0.25 eV below r²SCAN+rVV10's, and its conduction-band bottom 0.06 eV above r²SCAN+rVV10's, whose gap is 1.02 eV with the supercell's settings. Unless it is said below, a deep level stays put while those edges move, so its depth changes by that edge's shift.", "With r²SCAN+rVV10, VASP also relaxed the states that are stable or nearly so in a larger supercell, of 96 atoms whose images lie 14.5 Å apart, and corrected them likewise. That changed their energies by 0.00 eV at +1 and +0.16 eV at 0. In that cell they and the perfect crystal were last relaxed with four k-points in place of one, which by itself changed their energies by up to 0.01 eV, except that a state with a trapped or a widely spread carrier kept one, and takes that change from a state without it. The results include those changes, while the structures are the first cell's. Any other charge takes the change of the nearest one that was repeated. Counting from the valence-band top, the first cell alone gave (+1/0) shallow, about 0.024 eV from the conduction-band bottom by a hydrogen-like model.", "The level (+1/0) is shallow: no deeper state of its electron was found by a search that began in PBEsol, and a hydrogen-like model with a calculated band mass of 0.22 free-electron masses binds it by roughly 0.024 eV.", "At a charge of +1, it has 2 As at 2.44 Å and 2 Sb at 2.58 Å, where Al had 2 As at 2.50 Å and 2 Sb at 2.63 Å.", "These energies put the crystal 37 meV per atom above its competing phases of other formulas, so it is taken as level with them, which narrows the chemical potentials' range or fixes them.", "With the Fermi level at the valence-band top, the formation energy is 3.26 eV at a charge of −1. By these runs that charge is never stable, and in a larger cell the defect may not keep it.", "The chemical potentials rest on energies at 0 K in r²SCAN+rVV10, by our DFT code, of the elements, the host and any competing phases, each relaxed within its symmetry and searched for lower magnetic states in small cells. Those phases were picked from lists of known and predicted crystals by earlier calculations and learned potentials' estimates, so one may have been missed. Unmeasured cells that seem to be only the host with a little of the guest weren't counted."], "on HSE06": ["Our DFT code then relaxed the perfect cell and three of the defect's structures in HSE06, on the same lattice but without dispersion forces. The perfect cell's atoms moved by up to 0.01 Å, which gained 0.01 eV, and the defect's structures were given the same moves beforehand. The valence-band top and the gap of 1.34 eV are HSE06's by our DFT code for the crystal's own cell, whose atoms were relaxed likewise, but on a k-mesh and with its symmetry kept. That widened the gap by 0.01 eV.", "At each structure's end our DFT code searched for a lower electronic state, with the net spin free. The atoms were held in that search, so it can miss a state that is lower only once they have moved. For the states that count it found none more than 0.03 eV lower.", "With r²SCAN+rVV10, VASP also relaxed the states that are stable or nearly so in a larger supercell, of 96 atoms whose images lie 14.5 Å apart, and corrected them likewise. That changed their energies by 0.00 eV at +1 and +0.16 eV at 0. In that cell they and the perfect crystal were last relaxed with four k-points in place of one, which by itself changed their energies by up to 0.01 eV, except that a state with a trapped or a widely spread carrier kept one, and takes that change from a state without it. HSE06 wasn't run in that cell, and its energies at those charges are given the same changes. Any other charge takes the change of the nearest one that was repeated.", "As the Fermi level rises through the gap, the defect's charge goes from +1 to 0. (+1/0) is shallow: no deeper state of its electron was found, and a hydrogen-like model with a calculated band mass of 0.22 free-electron masses binds it by roughly 0.024 eV. No negative state was found to be stable in the gap (though the crossing (+1/−1) lies only 0.29 eV inside the conduction band).", "Counting from the valence-band top, the study from r²SCAN+rVV10's energies, in HSE06's gap of 1.33 eV on r²SCAN's structure, has (+1/0) shallow, about 0.024 eV from the conduction-band bottom by a hydrogen-like model.", "At a charge of +1, it has 2 As at 2.43 Å and 2 Sb at 2.57 Å, where Al had 2 As at 2.50 Å and 2 Sb at 2.62 Å.", "The defect's own relaxation in HSE06 gained 0.00 eV at +1, 0.00 eV at 0 and 0.01 eV at −1.", "A shallow level's depth isn't the hybrid's own, since the model takes the mass and permittivity that the study in r²SCAN used."], "on DD-RSH-CAM": ["Our DFT code then relaxed the perfect cell and three of the defect's structures in DD-RSH-CAM, on the same lattice but without dispersion forces. The perfect cell's atoms moved by up to 0.01 Å, which gained 0.00 eV, and the defect's structures were given the same moves beforehand. The valence-band top and the gap of 1.42 eV are DD-RSH-CAM's by our DFT code for the crystal's own cell, whose atoms were relaxed likewise, but on a k-mesh and with its symmetry kept. That widened the gap by 0.01 eV. DD-RSH-CAM's share of exact exchange falls from 100% at short range to 11% at long range, which is the inverse of the crystal's electronic permittivity, and is half way between at 0.4 Å.", "At each structure's end our DFT code searched for a lower electronic state, with the net spin free. The atoms were held in that search, so it can miss a state that is lower only once they have moved. For the states that count it found none more than 0.03 eV lower.", "With r²SCAN+rVV10, VASP also relaxed the states that are stable or nearly so in a larger supercell, of 96 atoms whose images lie 14.5 Å apart, and corrected them likewise. That changed their energies by 0.00 eV at +1 and +0.16 eV at 0. In that cell they and the perfect crystal were last relaxed with four k-points in place of one, which by itself changed their energies by up to 0.01 eV, except that a state with a trapped or a widely spread carrier kept one, and takes that change from a state without it. DD-RSH-CAM wasn't run in that cell, and its energies at those charges are given the same changes. Any other charge takes the change of the nearest one that was repeated.", "As the Fermi level rises through the gap, the defect's charge goes from +1 to 0. (+1/0) is shallow: no deeper state of its electron was found, and a hydrogen-like model with a calculated band mass of 0.22 free-electron masses binds it by roughly 0.024 eV. No negative state was found to be stable in the gap (though the crossing (+1/−1) lies only 0.21 eV inside the conduction band).", "Counting from the valence-band top, the study from r²SCAN+rVV10's energies, in HSE06's gap of 1.3 eV, has (+1/0) shallow, about 0.024 eV from the conduction-band bottom by a hydrogen-like model.", "At a charge of +1, it has 2 As at 2.44 Å and 2 Sb at 2.57 Å, where Al had 2 As at 2.50 Å and 2 Sb at 2.62 Å.", "The defect's own relaxation in DD-RSH-CAM gained 0.00 eV at +1, 0.00 eV at 0 and 0.01 eV at −1.", "A shallow level's depth isn't the hybrid's own, since the model takes the mass and permittivity that the study in r²SCAN used."]}, "run_times": ["HSE06 single point, with a search for lower states, in our DFT code (48 atoms): 80 s on 8 vCPUs (AMD EPYC).", "HSE06 relaxation, with a search for lower states, in our DFT code, 4 runs (48 atoms): 55 to 666 s each on 8 vCPUs (AMD EPYC, Intel Xeon).", "HSE06 band edges of the host in our DFT code (4 atoms): 5 s on 16 vCPUs (AMD EPYC).", "HSE06 relaxation of the host's own cell in our DFT code (4 atoms): 9 s on 8 vCPUs (AMD EPYC).", "HSE06 band edges of the host in our DFT code (4 atoms): 7 s on 8 vCPUs (AMD EPYC).", "DD-RSH-CAM single point, with a search for lower states, in our DFT code (48 atoms): 116 s on 8 vCPUs (AMD EPYC).", "DD-RSH-CAM relaxation, with a search for lower states, in our DFT code, 4 runs (48 atoms): 111 to 624 s each on 8 vCPUs (AMD EPYC, Intel Xeon).", "DD-RSH-CAM band edges of the host in our DFT code (4 atoms): 6 s on 16 vCPUs (AMD EPYC).", "DD-RSH-CAM relaxation of the host's own cell in our DFT code (4 atoms): 16 s on 8 vCPUs (Intel Xeon).", "DD-RSH-CAM band edges of the host in our DFT code (4 atoms): 11 s on 8 vCPUs (AMD EPYC).", "HSE06 single point of a reference in our DFT code, 2 runs (1 to 2 atoms): 7 to 11 s each on 8 vCPUs (AMD EPYC).", "r²SCAN+rVV10 single point, with a search for lower states, in our DFT code, 2 runs (48 atoms): 30 to 34 s each on 8 vCPUs (AMD EPYC).", "r²SCAN+rVV10 single point of a reference in our DFT code, 2 runs (1 to 2 atoms): 3 to 4 s each on 8 vCPUs (AMD EPYC)."]}